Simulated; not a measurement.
{"formula": "Hf2ON2", "space_group": "P2_1/c", "property": "Bader charges", "method": {"name": "r²SCAN, with Bader's analysis of the density", "program": "our DFT code", "known_error": "In our tests on over 100 crystals, our DFT code's and VASP's mean charges of an element differed by 0.01 e in the median, and by about 0.3 e at most, in perchlorates, where our DFT code's match a calculation with all the electrons."}, "notes": ["Sites are numbered by element in the order of the structure's list, and are given only where an element's atoms differ by 0.05 e or more.", "A Bader charge is not an oxidation state: in a salt it's usually smaller, and in an alloy it also counts how the atoms share the space.", "Our own script averages the atoms' charges, and gives any maximum of the density on a bond between two like atoms of a non-metal or metalloid to those atoms.", "The values leave out spin–orbit coupling.", "The remaining notes are on the crystal's structure and ground state.", "The gap in r²SCAN is typically 20 to 30% too narrow, by our tests."], "structure": {"cell": {"a": 5.815, "b": 6.657, "c": 6.022, "beta": 91.88}, "sites": [["Hf", "4e", 0.2313, 0.1304, 0.3913], ["Hf", "4e", 0.2553, 0.6217, 0.4178], ["O", "4e", 0.3451, 0.6134, 0.0838], ["N", "4e", 0.0101, 0.6271, 0.7372], ["N", "4e", 0.3688, 0.1355, 0.0847]], "relaxed_in": "r²SCAN", "starting_structure": "a calculated one from the Materials Project"}, "values": {"mean_charges_e": {"Hf": 2.5, "O": -1.38, "N": -1.81}, "charges_of_unlike_sites_e": {"N1": -1.89, "N2": -1.74}, "mean_basin_volumes_Å3": {"Hf": 10.4, "O": 11.1, "N": 13.2}}, "ground_state": {"method": "r²SCAN", "program": "our DFT code", "energy_above_hull_meV_per_atom": 94, "magnetic_order": "none"}, "notes_on_the_results": {"notes": ["The remaining notes are on the crystal's structure and ground state.", "The crystal lies 94 meV per atom above another structure of this formula, one from the Materials Project in space group P1."]}, "run_times": {"this_property": ["Our DFT code, r²SCAN single point with Bader charges (20 atoms, 168 k-points): 10 s on 16 vCPUs (AMD EPYC)."]}}